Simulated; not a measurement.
{"formula": "MgAg6Al2", "space_group": "P4_2/mnm", "property": "orbital make-up of the electronic states", "method": {"name": "r²SCAN, with Löwdin's projections of the states", "program": "our DFT code", "known_error": "In our tests on 61 crystals, our DFT code and VASP agreed within 0.05 eV on a centre and 1 point on a share nine times in ten, but another choice of orbitals often changes a share by 10 to 60% of itself, and typically moves a centre by 0.1 eV, or by 0.3 for an early metal's d and 0.7 for a metal's p."}, "notes": ["Our DFT code projects the states on free atoms' orbitals, made orthogonal by Löwdin's method, and our own script averages over energy, so counts and shares are approximate.", "A shell's centre is the mean energy of the middle 80% of its filled states, over all its element's atoms, and its marks are the means around their 10% and 90% points. Its count includes its share of the bonds, so a formally empty shell has one too.", "Energies are from the Fermi level, and states are counted down to −12 eV, or −17 for Al 3p. A shell may have gaps between its marks, so its centre is a mean and needn't be a level. Weight in a distant band can pull a mark far out, and the centre too.", "Densities of states are of both spins, and are converged to about 5%, except beside narrow peaks and in dips. Those at the Fermi level are averaged over about 0.1 eV, so beside a steep edge they take in its tail."], "caution": "Some of these results are doubtful; see the notes after them.", "structure": {"cell": {"a": 8.4, "c": 4.287}, "sites": [["Mg", "2a", 0, 0, 0], ["Ag", "4f", 0.3531, 0.3531, 0], ["Ag", "8i", 0.0156, 0.3285, 0], ["Al", "4g", 0.3102, 0.6898, 0]], "relaxed_in": "r²SCAN", "starting_structure": "a calculated one from the Alexandria database"}, "values": {"filled_shells": {"Ag 4d": {"electrons_per_atom": 9.8, "centre_eV": -5.45, "lower_mark_eV": -6.6, "upper_mark_eV": -4.2}, "Al 3p": {"electrons_per_atom": 2.9, "centre_eV": -3.35, "lower_mark_eV": -6.8, "upper_mark_eV": -0.6}}, "states_at_the_fermi_level_per_eV_per_atom": 0.25, "mean_states_per_eV_per_atom_in_ranges_from_the_fermi_level": {"−1.5 to 0 eV": 0.27, "−0.3 to 0 eV": 0.27, "0 to 0.3 eV": 0.26, "0 to 1.5 eV": 0.25}, "shares_at_the_fermi_level_percent": {"Al 3p": 45, "Ag 4d": 12, "the rest": 43}, "states_at_the_fermi_level_per_eV_per_atom_of_its_element": {"Ag 4d": 0.047, "Al 3p": 0.51}}, "ground_state": {"method": "r²SCAN", "program": "our DFT code", "energy_above_hull_meV_per_atom": 31, "magnetic_order": "none"}, "notes_on_the_results": {"notes": ["Within 1.5 eV of the Fermi level the density of states, per eV and atom and averaged over about 0.1 eV, is highest (0.33) at the lower end of that range. Within 1.5 eV of the Fermi level it is lowest (0.21) at +1.05 eV.", "The rest of the states lies in shells that aren't named, such as most elements' outer s, or in no orbital, as between the atoms. At the Fermi level it is so large that the named shells are a poor description. Most metals' empty p shells aren't projected on, so their neighbours' counts and shares take in part of that weight."]}, "run_times": {"this_property": ["Our DFT code, r²SCAN single point with density of states (18 atoms, 200 k-points, 960-point k-mesh for the density of states): 29 s on 16 vCPUs (AMD EPYC)."]}}